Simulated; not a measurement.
{"formula": "Mg2PdPt", "space_group": "Fm-3m", "property": "optical response and colour of a metal", "method": {"name": "r²SCAN", "program": "dft", "known_error": "In our tests on 21 metals, its reflectance near 633 nm missed the measured one by 4 percentage points in the median, but by 19 to 28 in copper, TiN and AuAl₂, and in an earlier test by 38 in VN."}, "notes": ["The spectrum is that of independent particles, without local fields or spin–orbit coupling. The free electrons' damping isn't calculated, but taken as 0.1 eV. The transitions between bands are smeared by 0.1 eV, and their lifetimes, which would smooth peaks and dips, are left out.", "A reflectance is a flat surface's at normal incidence, and the colour is that of its mirror reflection in daylight. They and ε are means over polarisations. The film is free-standing and has that mean ε, and the sunlight is AM1.5G. The sphere is far smaller than the wavelength, and a value for a range is a mean over photon energy. The dip is the lowest clear local minimum from 390 to 750 nm, and its place is only rough.", "The lowest plasmon is taken as the first energy at which ε₁ rises through zero with an ε₂ under 2, or under 5 if that zero is sharp. The strongest peak of energy loss can lie far higher. Over 8 eV ε₁ often grazes zero, so the plasmon can be many eV wide, and another zero could have counted. Its energy hasn't been tested against measurement."], "caution": "The crystal's structure or ground state is in some doubt; see the notes after the results.", "structure": {"cell": {"a": 6.289}, "sites": [["Mg", "8c", 0.25, 0.25, 0.25], ["Pd", "4a", 0, 0, 0], ["Pt", "4b", 0.5, 0.5, 0.5]], "relaxed_in": "r²SCAN", "starting_structure": "a calculated one from the Alexandria database"}, "values": {"unscreened_plasma_energy_of_free_electrons_eV": 7.26, "lowest_plasmon_eV": 15.16, "interband_onset_eV": null, "reflectance_percent": {"450 nm": 55, "550 nm": 65, "633 nm": 69, "650 nm": 70}, "permittivity_at_633_nm": {"ε1": -11, "ε2": 12}, "dip_in_reflectance": {"wavelength_nm": 430, "reflectance_percent": 51}, "interband_ε2": {"0.5 eV": 44, "0.75 eV": 39, "1 eV": 13, "1.25 eV": 10, "1.5 eV": 11, "2 eV": 11, "3 eV": 8.5, "5 eV": 4.4}, "plasmonic_quality_−ε1/ε2_at_633_nm": 0.97, "colour_CIELAB": {"L*": 85, "a*": -1, "b*": 9, "C*": 9}, "sunlight_absorbed_by_an_opaque_piece_percent": 25, "daylight_through_a_10_nm_film_percent": 35, "absorption_of_a_small_sphere_in_water_um2_per_um3": {"400 to 700 nm": 26, "700 to 1350 nm": 3.6}, "mean_interband_ε2_from_800_to_2500_nm": 22}, "ground_state": {"method": "r²SCAN", "program": "dft", "energy_above_hull_meV_per_atom": 6, "magnetic_order": "none"}, "notes_on_the_results": {"notes": ["The mean ε₁ first rises through zero at 6.44 eV, but with an ε₂ of 2.2 that is too damped to count as a plasmon. With such a loss a zero counts only if its width is under a fifth of its energy, and this one's width is 1.78 eV. The lowest zero that is sharp, or has little loss, is the plasmon at 15.16 eV.", "The mean ε₂ of the transitions between bands is already over 1 at 0.3 eV, the lowest energy that is looked at, so no onset is given. A clear window, in which it stays under 1 just above the plasmon, is looked for only where the plasmon lies under 5 eV.", "The absorption of a small sphere of it in water has no strong, clear peak between 0.5 and 5 eV, but rises to 106 μm² per μm³ by 5 eV. The sphere's plasmon needs ε₁ near −3.5 and a small ε₂.", "The remaining notes are on the crystal's structure and ground state.", "The crystal lies 6 meV per atom above another structure of this formula, one from OQMD in space group I4/mmm."]}, "run_times": {"this_property": ["r²SCAN single point with independent-particle optics (4 atoms, 1,024 k-points, 60 bands, k·p interpolation between the k-points): 27 s on 4 vCPUs (Intel Xeon)."]}}